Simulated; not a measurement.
{"formula": "MoNi2Rh6", "space_group": "C2/m", "property": "orbital make-up of the electronic states", "method": {"name": "r²SCAN, with Löwdin's projections of the states", "program": "our DFT code", "known_error": "In our tests on 61 crystals, our DFT code and VASP agreed within 0.05 eV on a centre and 1 point on a share nine times in ten, but another choice of orbitals often changes a share by 10 to 60% of itself, and typically moves a centre by 0.1 eV, or by 0.3 for an early metal's d and 0.7 for a metal's p."}, "notes": ["Our DFT code projects the states on free atoms' orbitals, made orthogonal by Löwdin's method, and our own script averages over energy, so counts and shares are approximate.", "A shell's centre is the mean energy of the middle 80% of its filled states, over all its element's atoms, and its marks are the means around their 10% and 90% points. Its count includes its share of the bonds, so a formally empty shell has one too.", "Energies are from the Fermi level, and states are counted down to −12 eV, or −17 for Mo 4d. A shell may have gaps between its marks, so its centre is a mean and needn't be a level. Weight in a distant band can pull a mark far out, and the centre too.", "Densities of states are of both spins, and are converged to about 5%, except beside narrow peaks and in dips. Those at the Fermi level are averaged over about 0.1 eV, so beside a steep edge they take in its tail.", "The rest of the states lies in shells that aren't named, such as most elements' outer s, or in no orbital, as between the atoms. Most metals' empty p shells aren't projected on, so their neighbours' counts and shares take in part of that weight."], "caution": "The crystal's structure or ground state is in some doubt; see the notes after the results.", "values": {"filled_shells": {"Mo 4d": {"electrons_per_atom": 5.1, "centre_eV": -3.32, "lower_mark_eV": -5.5, "upper_mark_eV": -0.8}, "Ni 3d": {"electrons_per_atom": 8.7, "centre_eV": -1.93, "lower_mark_eV": -4.0, "upper_mark_eV": -0.6}, "Rh 4d": {"electrons_per_atom": 8.2, "centre_eV": -3.09, "lower_mark_eV": -5.3, "upper_mark_eV": -0.7}}, "states_at_the_fermi_level_per_eV_per_atom": 1.02, "mean_states_per_eV_per_atom_in_ranges_from_the_fermi_level": {"−1.5 to 0 eV": 1.46, "−0.3 to 0 eV": 1.18, "0 to 0.3 eV": 0.98, "0 to 1.5 eV": 0.92}, "shares_at_the_fermi_level_percent": {"Rh 4d": 65, "Ni 3d": 24, "Mo 4d": 5, "the rest": 7}, "states_at_the_fermi_level_per_eV_per_atom_of_its_element": {"Mo 4d": 0.48, "Ni 3d": 1.08, "Rh 4d": 0.99}}, "structure": {"cell": {"a": 8.355, "b": 3.769, "c": 7.935, "beta": 107.6}, "sites": [["Mo", "2a", 0, 0, 0], ["Ni", "4i", 0.3336, 0, 0.7791], ["Rh", "4i", 0.0041, 0, 0.3278], ["Rh", "4i", 0.3347, 0, 0.4473], ["Rh", "4i", 0.336, 0, 0.1121]], "relaxed_in": "r²SCAN", "starting_structure": "a calculated one from the Alexandria database"}, "ground_state": {"method": "r²SCAN", "program": "our DFT code", "energy_above_hull_meV_per_atom": 51, "magnetic_order": "ferromagnetic", "kind_of_order_is_decided_in_this_method": false}, "notes_on_the_results": {"notes": ["Within 1.5 eV of the Fermi level the density of states, per eV and atom and averaged over about 0.1 eV, is highest (1.71) at −1.35 eV. Within 1.5 eV of the Fermi level it is lowest (0.66) at +1.45 eV.", "The remaining notes are on the crystal's structure and ground state.", "The magnetic order is undecided, since the lowest states are too close to rank with confidence. DFT often gives a metal weak moments that the real one lacks, so this one's may not be real."]}, "run_times": {"this_property": ["Our DFT code, r²SCAN single point with density of states (9 atoms, 500 k-points, 3,249-point k-mesh for the density of states, spin-polarised): 1.9 min on 16 vCPUs (AMD EPYC)."]}}